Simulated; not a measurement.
{"formula": "LaAgSn", "space_group": "P6_3/mmc", "property": "optical response and colour of a metal", "method": {"name": "r²SCAN", "program": "dft", "known_error": "In our tests on 21 metals, its reflectance near 633 nm missed the measured one by 4 percentage points in the median, but by 19 to 28 in copper, TiN and AuAl₂, and in an earlier test by 38 in VN."}, "notes": ["The spectrum is that of independent particles, without local fields or spin–orbit coupling. The free electrons' damping isn't calculated, but taken as 0.1 eV. The transitions between bands are smeared by 0.1 eV, and their lifetimes, which would smooth peaks and dips, are left out.", "A reflectance is a flat surface's at normal incidence, and the colour is that of its mirror reflection in daylight. They and ε are means over polarisations. The film is free-standing and has that mean ε, and the sunlight is AM1.5G. The sphere is far smaller than the wavelength, and a value for a range is a mean over photon energy.", "r²SCAN puts the filled d bands of Ag too high, so any transitions from them begin too low, in a true metal by some tenths of an eV. r²SCAN misplaces the f levels of La, so the transitions from or to them are unreliable.", "The lowest plasmon is taken as the first energy at which ε₁ rises through zero with an ε₂ under 2, or under 5 if that zero is sharp. The strongest peak of energy loss can lie far higher. Over 8 eV ε₁ often grazes zero, so the plasmon can be many eV wide, and another zero could have counted. Its energy hasn't been tested against measurement."], "caution": "The crystal's structure or ground state is in some doubt; see the notes after the results.", "structure": {"cell": {"a": 4.78, "c": 8.254}, "sites": [["La", "2a", 0, 0, 0], ["Ag", "2c", "1/3", "2/3", 0.25], ["Sn", "2d", "1/3", "2/3", 0.75]], "relaxed_in": "r²SCAN", "starting_structure": "a guess, made by putting other elements into another crystal's structure, and relaxing or resizing it with learned potentials"}, "values": {"unscreened_plasma_energy_of_free_electrons_eV": 2.02, "least_unscreened_plasma_energy_over_polarisations_eV": 1.35, "polarisation_of_plasmon_and_onset": "across c", "lowest_plasmon_eV": 11.88, "interband_onset_eV": null, "reflectance_percent": {"450 nm": 42, "550 nm": 46, "633 nm": 47, "650 nm": 48}, "permittivity_at_633_nm": {"ε1": 1.3, "ε2": 15}, "interband_ε2": {"0.5 eV": 7.2, "0.75 eV": 9.7, "1 eV": 34, "1.25 eV": 34, "1.5 eV": 27, "2 eV": 14, "3 eV": 9.3, "5 eV": 7.2}, "colour_CIELAB": {"L*": 73, "a*": -1, "b*": 4, "C*": 4}, "sunlight_absorbed_by_an_opaque_piece_percent": 50, "daylight_through_a_10_nm_film_percent": 31, "width_of_hyperbolic_range_eV": 0.0, "absorption_of_a_small_sphere_in_water_um2_per_um3": {"400 to 700 nm": 18, "700 to 1350 nm": 4.7}, "mean_interband_ε2_from_800_to_2500_nm": 24}, "ground_state": {"method": "r²SCAN", "program": "dft", "energy_above_hull_meV_per_atom": 14, "magnetic_order": "none"}, "notes_on_the_results": {"notes": ["The free electrons' plasma energy is 2.02 eV (2.3 across c and 1.4 along c). The plasmon is given for light polarised across c, where the crystal conducts best. That polarisation's ε₁ first rises through zero at 0.44 eV, but with an ε₂ of 13 that is too damped to count as a plasmon. The lowest zero that is sharp, or has little loss, is the plasmon at 11.88 eV.", "Up to 8 eV, the mean ε₂ of the transitions between bands has local peaks of 38 at 1.2 eV and 13 at 3.8 eV. For light polarised across c, the ε₂ of the transitions between bands is already over 1 at 0.3 eV, the lowest energy that is looked at, so no onset is given. A clear window, in which it stays under 1 just above the plasmon, is looked for only where the plasmon lies under 5 eV.", "At 633 nm, depending on the polarisation, it reflects 49% across c and 42% along c, a contrast of 7 points.", "The absorption of a small sphere of it in water has no strong, clear peak between 0.5 and 5 eV, but rises to 72 μm² per μm³ by 5 eV. The sphere's plasmon needs ε₁ near −3.5 and a small ε₂.", "From 4.05 eV to 4.54 eV, ε₁ is negative for one polarisation and positive for another, and that is the widest of several such stretches. But to count as hyperbolic it has to be larger in size than ε₂ in both, and no such range is 0.05 eV wide. Within that stretch it comes nearest at 4.24 eV, where ε is 2.2 + 9.2i across c and −2.6 + 10i along c.", "The remaining notes are on the crystal's structure and ground state.", "The crystal lies 14 meV per atom above another structure of this formula, one built by analogy with a form of PrAgSn, in space group P6_3mc."]}, "run_times": {"this_property": ["r²SCAN single point with independent-particle optics (6 atoms, 486 k-points, 115 bands, k·p interpolation between the k-points): 69 s on 4 vCPUs (Intel Xeon)."]}}